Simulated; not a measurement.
{"formula": "Ba3Sc4O9", "space_group": "R-3", "property": "surface energy and band edges", "of": {"face": "(0 1 -1 2)", "termination": "half a plane of BaO, with O at 0.57 Å beneath it as cut"}, "method": {"name": "r²SCAN on a slab, with HSE06 for the band edges that are marked so", "program": "dft", "known_error": "In our tests on ten faces, ionisation energies were on average 0.4 eV off in HSE06 and 0.8 in r²SCAN, and up to 1.1 and 1.7 too low (MgO), and seven faces' affinities 0.3 and 0.4 eV off on average, and up to 0.9 and 1.2; the surface energy is untested."}, "notes": ["The cut leaves half of one plane on each side, and a face that ends in a whole plane can have very different values.", "The cut breaks 20.1 Ba–O (2.68 to 3.15 Å) and 6.0 Sc–O (2.07 Å) bonds per nm², for the two new faces together.", "The slab is bare and stoichiometric. A learned potential (PET-OMat) chose its cut and starting positions, from which r²SCAN relaxed it, with its middle held. A reconstruction may have been missed.", "The remaining notes are on the crystal's structure and ground state.", "The gap in r²SCAN is typically 20 to 30% too narrow, by our tests."], "values": {"surface_energy_J_per_m2": 0.94, "ionisation_energy_eV": 4.38, "electron_affinity_eV": 0.28, "ionisation_energy_hse06_eV": 5.02, "electron_affinity_hse06_eV": -0.08, "tensile_surface_stress_averaged_over_directions_N_per_m": 1.2, "outer_atoms_move_out_from_slab_middle_A": {"O": 0.06, "Ba": -0.2}}, "structure": {"cell": {"a": 5.791, "c": 23.806}, "sites": [["Ba", "3a", 0, 0, 0], ["Ba", "6c", 0, 0, 0.4213], ["Sc", "6c", 0, 0, 0.1577], ["Sc", "6c", 0, 0, 0.2821], ["O", "9e", 0.5, 0, 0], ["O", "18f", 0.011, 0.4824, 0.4438]], "relaxed_in": "r²SCAN", "starting_structure": "a guess, made by putting other elements into another crystal's structure, and relaxing or resizing it with learned potentials", "slab": {"atoms": 160, "thickness_A": 23.1, "surface_cell": {"a": 5.79, "b": 17.22, "gamma": 90.0}}}, "ground_state": {"method": "r²SCAN", "program": "dft", "energy_above_hull_meV_per_atom": 0, "magnetic_order": "none"}, "notes_on_the_results": {"notes": ["Another cut of this face gives 0.94 J/m², as the mean of its two sides."]}, "run_times": {"this_property": ["The learned potential PET-OMat, first guess at the structure, which DFT may not use (16 atoms): 9 s on 4 vCPUs (AMD EPYC).", "The learned potential PET-OMat, screening and relaxations of candidate slabs, 4 runs: from 2.1 min (at most 128 atoms, 1 face) to 6.7 min (at most 128 atoms, 14 faces) on 16 vCPUs, summing to 14 min.", "r²SCAN single point, 12 runs (cell with vacuum): from 11 s (48 atoms, 16 k-points) to 3.0 min (160 atoms, 8 k-points) on 16 vCPUs (AMD EPYC), summing to 12 min.", "r²SCAN single point, 6 runs: from 8 s (16 atoms, 4×4×4 k-mesh) to 35 s (32 atoms, 48 k-points) on 4 vCPUs (AMD EPYC), summing to 1.8 min.", "r²SCAN relaxation in a fixed cell, 9 runs (cell with vacuum): from 13 s (32 atoms, 9 k-points, 7 steps) to 2.1 min (160 atoms, 3 k-points, 10 steps) on 16 vCPUs (AMD EPYC), summing to 8.9 min.", "r²SCAN single point with band energies, 4 runs (cell with vacuum): from 26 s (48 atoms, 16 k-points, bands at 14 k-points) to 5.2 min (160 atoms, 8 k-points, bands at 22 k-points) on 16 vCPUs (AMD EPYC), summing to 12 min.", "r²SCAN single point with band energies, 2 runs (16 atoms, bands at 1 k-point): 6 s (25 k-points) and 7 s (32 k-points) on 4 vCPUs (AMD EPYC).", "HSE06 single point with band energies (16 atoms, 25 k-points, bands at 5 k-points): 15 s on 16 vCPUs (AMD EPYC).", "HSE06 single point, 4 runs (cell with vacuum): from 38 s (32 atoms, 9 k-points) to 3.4 min (96 atoms, 3 k-points) on 16 vCPUs (AMD EPYC), summing to 8.6 min.", "Together these used 15 vCPU-hours.", "These runs were for 5 cuts of its faces together."]}}